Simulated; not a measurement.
{"formula": "BaIn2As2", "space_group": "P2/m", "property": "vacancy", "of": {"defect": "As vacancy", "site": ["As", "2n", 0.2333, 0.5, 0.0347], "charge": 0}, "method": {"name": "r²SCAN+rVV10 supercell, relaxed in a fixed cell", "program": "dft", "known_error": "In 25 pure metals the vacancy's energy was 0.3 eV from the measured one on average and up to 1.1 eV off, and five vacancies other than O's in compounds with a gap were 0.2 to 1.1 eV too low; no alloy or metallic compound was checked, and of magnetic compounds only two oxides, whose O vacancies were 0.3 and 0.9 eV too high."}, "notes": ["It is in a supercell of 60 atoms that repeats every 10.3 Å.", "In the compound the chemical potential of As is at most its element's, and wherever it is lower, the vacancy costs less by as much.", "Only the neutral defect was calculated, though in a crystal with a gap a charged one may cost less.", "An element's sites are numbered in the order in which the structure lists them."], "caution": "The crystal's structure or ground state is in some doubt; see the notes after the results.", "values": {"formation_energy_with_its_atom_put_in_its_element_eV": 2.72, "the_same_with_no_atom_moved_eV": 3.1, "element_as": "grey As (space group R-3m)", "change_of_net_moment_muB": null}, "structure": {"cell": {"a": 10.304, "b": 4.31, "c": 13.369, "beta": 95.61}, "sites": [["Ba", "1a", 0, 0, 0], ["Ba", "1g", 0.5, 0, 0.5], ["Ba", "2n", 0.1855, 0.5, 0.2859], ["In", "2m", 0.1157, 0, 0.569], ["In", "2m", 0.3936, 0, 0.0582], ["In", "2n", 0.2023, 0.5, 0.833], ["In", "2n", 0.4125, 0.5, 0.7231], ["As", "2m", 0.0558, 0, 0.7639], ["As", "2m", 0.4274, 0, 0.2611], ["As", "2n", 0.2333, 0.5, 0.0347], ["As", "2n", 0.2702, 0.5, 0.5376]], "relaxed_in": "r²SCAN+rVV10", "starting_structure": "a calculated one from the Open Quantum Materials Database"}, "ground_state": {"method": "r²SCAN+rVV10", "program": "dft", "energy_above_hull_meV_per_atom": 0, "magnetic_order": "none"}, "notes_on_the_results": {"notes": ["Of the sites that DFT relaxed, the cheapest is As3.", "Relaxing moves the nearest atoms: 3 In by 0.16 to 0.60 Å inwards. The distances that shorten by 0.4 Å or more, to under 3.6 Å, are 2 In–In from 4.05 to 3.28 Å.", "It has a moment of 0.55 μB. This cell's electrons don't divide between the spins in whole numbers, as a lone defect's would, so its moment is unsure. The crystal's gap in r²SCAN+rVV10 is 0.47 eV, and the vacancy leaves 1.0 electrons in it, about 0.2 eV above the valence band (from 0.0 to 0.6 eV in this cell).", "A learned potential (PET-OMat) gave DFT its first guesses, and found no other low minimum by pushing the atoms around this vacancy. From the undistorted crystal, DFT reached the same energy. Also relaxed: As2, 0.04 eV higher (its largest move is In's 0.34 Å, its shortest new contact is In–In at 3.43 Å and its highest filled level lies about 0.1 eV above the valence band); As4, 0.12 eV higher (its largest move is In's 0.33 Å and its highest filled level lies about 0.2 eV above the valence band); As1, 0.21 eV higher (its largest move is In's 0.32 Å and its highest filled level lies about 0.2 eV above the valence band).", "The remaining notes are on the crystal's structure and ground state.", "In r²SCAN+rVV10, a gap as narrow as this crystal's is often half the real one, or less."]}, "run_times": {"this_property": ["The learned potential PET-OMat, relaxations of a supercell with a vacancy (59 atoms, 4 defect positions): 73 s on 16 vCPUs (AMD EPYC).", "r²SCAN+rVV10 relaxation in a fixed cell, 17 runs (8 k-points): from 26 s (59 atoms, 5 steps) to 3.7 min (59 atoms, spin-polarised, 6 steps) on 16 vCPUs, summing to 26 min.", "r²SCAN+rVV10 single point, 24 runs: from 17 s (20 atoms, 72 k-points) to 3.0 min (59 atoms, 24 k-points, spin-polarised) on 16 vCPUs, summing to 32 min.", "r²SCAN+rVV10 single point (20 atoms, 24 k-points): 31 s on 4 vCPUs (Intel Xeon).", "Together these used 16 vCPU-hours.", "Its runs, timed or not, include those on the perfect crystal, but not any shared ones behind its element's energy."]}}